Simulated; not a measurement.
{"formula": "LaNiPt2", "space_group": "R-3m", "property": "orbital make-up of the electronic states", "method": {"name": "r²SCAN, with Löwdin's projections of the states", "program": "our DFT code", "known_error": "In our tests on 61 crystals, our DFT code and VASP agreed within 0.05 eV on a centre and 1 point on a share nine times in ten, but another choice of orbitals often changes a share by 10 to 60% of itself, and typically moves a centre by 0.1 eV, or by 0.3 for an early metal's d and 0.7 for a metal's p."}, "notes": ["Our DFT code projects the states on free atoms' orbitals, made orthogonal by Löwdin's method, and our own script averages over energy, so counts and shares are approximate.", "A shell's centre is the mean energy of the middle 80% of its filled states, over all its element's atoms, and its marks are the means around their 10% and 90% points. Its count includes its share of the bonds, so a formally empty shell has one too.", "Energies are from the Fermi level, and states are counted down to −12 eV, or −17 for La 5d. A shell may have gaps between its marks, so its centre is a mean and needn't be a level. Weight in a distant band can pull a mark far out, and the centre too.", "Densities of states are of both spins, and are converged to about 5%, except beside narrow peaks and in dips. Those at the Fermi level are averaged over about 0.1 eV, so beside a steep edge they take in its tail.", "The rest of the states lies in shells that aren't named, such as most elements' outer s, or in no orbital, as between the atoms. Most metals' empty p shells aren't projected on, so their neighbours' counts and shares take in part of that weight.", "The d shell of La is wide enough to take in part of the neighbours' states, so its weight in the filled states and at the Fermi level can be too high.", "The f shell of La is empty in the free atom, so its count is mixed in from other states, and its weight in the filled states and at the Fermi level depends much on the projection.", "These states are calculated without spin–orbit coupling, which would split Pt 5d.", "The remaining notes are on the crystal's structure and ground state.", "r²SCAN can give a metal moments that are too large, or that the real one lacks, and can choose the wrong order."], "values": {"filled_shells": {"La 5d": {"electrons_per_atom": 2.2, "centre_eV": -3.24, "lower_mark_eV": -5.9, "upper_mark_eV": -0.6}, "La 4f": {"electrons_per_atom": 0.2, "centre_eV": -2.37, "lower_mark_eV": -4.8, "upper_mark_eV": -0.5}, "Ni 3d": {"electrons_per_atom": 8.8, "centre_eV": -1.62, "lower_mark_eV": -3.8, "upper_mark_eV": -0.7}, "Pt 5d": {"electrons_per_atom": 8.9, "centre_eV": -3.68, "lower_mark_eV": -5.5, "upper_mark_eV": -1.5}}, "states_at_the_fermi_level_per_eV_per_atom": 0.58, "mean_states_per_eV_per_atom_in_ranges_from_the_fermi_level": {"−1.5 to 0 eV": 1.26, "−0.3 to 0 eV": 0.6, "0 to 0.3 eV": 0.76, "0 to 1.5 eV": 0.62}, "shares_at_the_fermi_level_percent": {"Ni 3d": 26, "Pt 5d": 25, "La 5d": 22, "La 4f": 3, "the rest": 24}, "states_at_the_fermi_level_per_eV_per_atom_of_its_element": {"La 5d": 0.51, "La 4f": 0.066, "Ni 3d": 0.61, "Pt 5d": 0.29}}, "structure": {"cell": {"a": 5.45, "c": 25.197}, "sites": [["La", "3a", 0, 0, 0], ["La", "6c", 0, 0, 0.1403], ["Ni", "3b", 0, 0, 0.5], ["Ni", "6c", 0, 0, 0.3329], ["Pt", "18h", 0.1667, 0.8333, 0.2523]], "relaxed_in": "r²SCAN", "starting_structure": "a calculated one from the Open Quantum Materials Database"}, "ground_state": {"method": "r²SCAN", "program": "our DFT code", "energy_above_hull_meV_per_atom": 34, "magnetic_order": "ferromagnetic"}, "notes_on_the_results": {"notes": ["Within 1.5 eV of the Fermi level the density of states, per eV and atom and averaged over about 0.1 eV, is highest (2.16) at −1.30 eV. It stays above half of that from −2.68 to −0.73 eV, which reaches beyond those 1.5 eV. Within 1.5 eV of the Fermi level it is lowest (0.38) at +0.45 eV."]}, "run_times": {"this_property": ["Our DFT code, r²SCAN single point with density of states (12 atoms, 8×8×8 k-mesh, 14×14×14 k-mesh for the density of states, spin-polarised): 2.1 min on 16 vCPUs (AMD EPYC)."]}}